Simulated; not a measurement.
{"formula": "NaIr2P2", "space_group": "I4/mmm", "property": "vacancy", "of": {"defect": "Na vacancy", "charge": 0}, "method": {"name": "r²SCAN supercell, relaxed in a fixed cell", "program": "our DFT code", "known_error": "In 25 pure metals the vacancy's energy was 0.3 eV from the measured one on average and up to 1.1 eV off; no alloy or metallic compound was checked, and of magnetic compounds only two oxides, whose O vacancies were 0.3 and 0.9 eV too high."}, "notes": ["It is in a supercell of 60 atoms that repeats every 11.1 Å.", "In the compound the chemical potential of Na is at most its element's, and wherever it is lower, the vacancy costs less by as much.", "The values leave out spin–orbit coupling."], "structure": {"cell": {"a": 3.923, "c": 11.875}, "sites": [["Na", "2a", 0, 0, 0], ["Ir", "4d", 0, 0.5, 0.25], ["P", "4e", 0, 0, 0.358]], "relaxed_in": "r²SCAN", "starting_structure": "a calculated one, made by putting other elements into a structure from the Materials Project or the Crystallography Open Database and relaxing it with the learned potential PET-OMat"}, "values": {"formation_energy_with_its_atom_put_in_its_element_eV": 1.19, "the_same_with_no_atom_moved_eV": 1.24, "element_as": "bcc Na (space group Im-3m)", "change_of_net_moment_muB": 0.0}, "ground_state": {"method": "r²SCAN", "program": "our DFT code", "energy_above_hull_meV_per_atom": 35, "magnetic_order": "none"}, "repeats": [{"of": "a vacancy", "report": ["Vacancy of Na, by VASP in r²SCAN, with the atoms where our DFT code left them: 1.20 eV, against bcc Na (space group Im-3m). VASP was run without spin, since the first relaxation ended with no moment, so it doesn't check the moment.", "It ran on the relaxation's k-points, where it gave 1.21 eV, and takes the first calculation's correction for finer ones. Its own bands weren't checked for crowding by electrons or holes.", "The repeat keeps the first calculation's atoms and supercell, so it doesn't show whether a lower form was missed, or test the supercell's size."]}], "notes_on_the_results": {"notes": ["Relaxing moves the nearest atoms: 8 P by under 0.01 Å; 8 Ir by 0.04 Å outwards.", "A learned potential (PET-OMat) gave DFT its first guess, and found no other low minimum by pushing the atoms around this vacancy."]}, "run_times": {"this_property": ["The learned potential PET-OMat, relaxations of a supercell with a vacancy (59 atoms, 1 defect position): 40 s on 16 vCPUs (AMD EPYC).", "Our DFT code, r²SCAN relaxation in a fixed cell, 2 runs (16 k-points, 4 steps): 16 s (60 atoms) and 17 s (59 atoms) on 16 vCPUs (AMD EPYC).", "Our DFT code, r²SCAN single point, 5 runs: from 14 s (59 atoms, 16 k-points) to 45 s (59 atoms, 144 k-points) on 16 vCPUs (AMD EPYC), summing to 2.0 min.", "Our DFT code, r²SCAN single point (5 atoms, 192 k-points): 7 s on 4 vCPUs (Intel Xeon).", "Together these used 53 vCPU-minutes.", "Its runs, timed or not, include those on the perfect crystal, but not any shared ones behind its element's energy."]}}